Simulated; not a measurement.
{"stack": "amorphous SiO₂ between W(110) electrodes with 1.8 more O per nm²", "model": "The clean cell has 210 atoms and an area of 114 Å², with sides of 10.4 and 11.0 Å. It repeats the electrode and the oxide with no vacuum, so it's a shorted capacitor with two interfaces, whose outer planes of metal are 19.6 Å apart. The electrode is 5 atomic planes of bcc W(110). It has r²SCAN's lattice. The oxide has 2 O atoms beyond its formula for each interface. The learned potential PET-MAD melted the oxide and cooled it over 19 ps to its bulk's density, with springs that kept the electrode whole, the silica fully bonded and the layers from mixing. r²SCAN took the lowest of 2 such stacks, tried 28 local disturbances on it (none of the last round lowered it by over 0.06 eV), and relaxed its atoms and period. It is one model, and a real interface has many structures. A barrier comes from a straight line through the oxide's inner potentials, extended towards the metal, though in a glass they can bend. ", "method": "Plane-wave PAW DFT, with waves that fade out about a cutoff of 510 eV and end at 561, a shifted 2×2×1 k-mesh and 0.2 eV of Gaussian smearing, extrapolated to none. The meta-GGA r²SCAN relaxed all the atoms. The screened hybrid HSE06, the meta-GGA LAK and the GGA PBEsol are single points on its structures. Each functional's last run had a search for lower electronic states, and a free spin unless a note says otherwise. A hybrid gives the oxide the widest gap of these, and is the least suited to the metal. The edges of amorphous SiO₂ are the mean highest filled and lowest empty levels of 6 bulk cells of about 110 atoms, less any on an atom that lacks a bond. They lie in its bands' tails, lack spin–orbit coupling, and in HSE06 scatter by 0.03 and 0.02 eV. Learned potentials quenched those cells, which were picked from more for a low energy and a wide gap, and DFT relaxed them. The edges are lined up by the potential at the oxide's inner atoms, and followed along its slope to 2 Å from the metal's outer plane.", "known_errors": "Against 10 measured barriers for electrons, in stacks with stoichiometric interfaces, HSE06 was 1.34 eV off on average (42% of their size), mostly too low. That failed our check, as it did no better between like cases than predicting no change. Against 8 measured barriers for electrons, in stacks with oxidised interfaces, HSE06 was 0.80 eV off on average (25% of their size), mostly too low. That failed our check, as it did no better between like cases than predicting no change. A defect's shift of the barrier had the measured sign in 9 of 9 cases in HSE06, as a median over sites, though 7 of those medians were under 0.1 eV. No formation energy or size of a shift was checked.", "barriers_from_the_fermi_level_eV": {"interface 1": {"electrons": {"HSE06": 2.82, "LAK": 2.27, "r²SCAN": 2.51, "PBEsol": 2.14}, "holes": {"HSE06": 4.65, "LAK": 3.95, "r²SCAN": 3.85, "PBEsol": 3.49}}, "interface 2": {"electrons": {"HSE06": 2.91, "LAK": 2.33, "r²SCAN": 2.57, "PBEsol": 2.19}, "holes": {"HSE06": 4.56, "LAK": 3.88, "r²SCAN": 3.79, "PBEsol": 3.44}}}, "bader_electrons_gained_by_the_electrode_per_nm2_of_interface": {"HSE06": -5.11, "LAK": -5.3, "r²SCAN": -5.03, "PBEsol": -4.72}, "states_at_the_fermi_level_per_eV_and_oxide_atom_by_distance_from_interface_1": {"HSE06": {"2 Å": 0.072, "5 Å": 0.003, "7 Å": 0.0, "10 Å": 0.0, "13 Å": 0.0, "15 Å": 0.002, "17 Å": 0.084}, "LAK": {"2 Å": 0.088, "5 Å": 0.004, "7 Å": 0.0, "10 Å": 0.0, "13 Å": 0.0, "15 Å": 0.002, "17 Å": 0.101}, "r²SCAN": {"2 Å": 0.094, "5 Å": 0.004, "7 Å": 0.0, "10 Å": 0.0, "13 Å": 0.0, "15 Å": 0.002, "17 Å": 0.106}, "PBEsol": {"2 Å": 0.111, "5 Å": 0.006, "7 Å": 0.0, "10 Å": 0.0, "13 Å": 0.0, "15 Å": 0.003, "17 Å": 0.124}}, "bonds_from_the_electrode_to_the_oxide_in_r²SCAN": {"interface 1": {"W–O": {"per_nm2": 16.7, "mean_angstrom": 2.2}, "W–Si": {"per_nm2": 3.5, "mean_angstrom": 2.57}}, "interface 2": {"W–O": {"per_nm2": 15.0, "mean_angstrom": 2.16}, "W–Si": {"per_nm2": 2.6, "mean_angstrom": 2.59}}}, "structure_in_r²SCAN": {"lattice_angstrom": [[10.39, 0.0, 0.0], [-0.967, 10.935, 0.0], [-0.252, 0.185, 28.524]], "atoms_angstrom": ["W 5.75 19.84 -0.02", "W 3.11 20.48 0.07", "W 0.40 21.13 0.01", "W 6.03 17.05 0.09", "W 3.37 17.74 -0.01", "W 0.58 18.44 0.07", "W -1.93 18.97 0.09", "W 6.18 14.34 0.01", "W 3.56 15.10 -0.03", "W 0.91 15.61 0.08", "W -1.70 16.27 -0.27", "W 6.38 11.58 -0.01", "W 3.78 12.17 0.04", "W 1.08 12.93 -0.22", "W -1.53 13.58 0.06", "W -1.22 10.77 0.04", "W 6.93 20.78 2.19", "W 4.28 21.50 2.25", "W 7.19 18.03 2.20", "W 4.52 18.76 2.22", "W 1.87 19.45 2.22", "W -0.78 20.10 2.24", "W 7.44 15.31 2.21", "W 4.75 16.01 2.21", "W 2.11 16.70 2.21", "W -0.54 17.35 2.23", "W 7.65 12.59 2.18", "W 5.01 13.31 2.22", "W 2.36 13.96 2.22", "W -0.32 14.61 2.22", "W 2.56 11.25 2.21", "W -0.06 11.89 2.22", "W 5.74 19.77 4.44", "W 3.06 20.47 4.47", "W 0.41 21.14 4.47", "W 5.97 17.03 4.46", "W 3.30 17.73 4.45", "W 0.66 18.40 4.46", "W -2.00 19.09 4.45", "W 6.21 14.30 4.45", "W 3.54 14.99 4.47", "W 0.90 15.66 4.46", "W -1.76 16.35 4.43", "W 6.45 11.58 4.47", "W 3.79 12.25 4.47", "W 1.15 12.93 4.45", "W -1.52 13.61 4.47", "W -1.28 10.89 4.45", "W 6.96 20.83 6.67", "W 4.28 21.49 6.73", "W 7.19 18.08 6.66", "W 4.50 18.75 6.66", "W 1.86 19.43 6.69", "W -0.77 20.07 6.71", "W 7.41 15.32 6.70", "W 4.76 16.01 6.68", "W 2.08 16.70 6.73", "W -0.55 17.36 6.70", "W 7.66 12.61 6.72", "W 5.00 13.28 6.76", "W 2.35 13.96 6.72", "W -0.32 14.64 6.66", "W 2.60 11.22 6.73", "W -0.07 11.90 6.72", "W 5.75 19.74 8.80", "W 3.13 20.43 8.96", "W 0.49 21.05 8.88", "W 5.98 17.08 8.84", "W 3.27 17.80 8.75", "W 0.65 18.41 9.21", "W -1.99 19.09 8.89", "W 6.21 14.34 8.85", "W 3.50 14.96 9.04", "W 0.88 15.67 8.89", "W -1.72 16.32 8.79", "W 6.43 11.56 9.06", "W 3.78 12.26 9.04", "W 1.04 12.93 8.83", "W -1.57 13.64 8.93", "W -1.25 10.79 8.88", "O 11.79 -5.54 18.73", "O 14.40 -11.38 19.47", "O 12.49 2.73 12.01", "O 8.17 -10.65 19.62", "O 7.36 -0.51 17.06", "O 8.50 -9.94 24.76", "O 11.72 -4.63 21.22", "Si 4.73 -5.54 23.90", "O 10.93 -2.97 15.59", "O 11.26 0.61 12.85", "O 8.01 -8.23 20.86", "O 8.09 4.63 12.12", "O 5.17 -2.06 13.91", "O 16.90 -15.17 23.45", "O 9.19 -8.45 10.48", "Si 15.05 -7.41 18.18", "O 12.98 -12.40 17.50", "O 12.68 -7.01 20.74", "O 2.97 -3.05 14.92", "O 4.32 -11.16 22.57", "Si 16.18 -11.80 12.88", "O 14.22 -6.06 22.67", "Si 9.76 -7.90 17.15", "O 6.75 -5.05 12.63", "O 3.78 -5.20 25.13", "O 11.22 -7.29 16.91", "Si 11.14 1.89 11.92", "O 10.88 -8.14 12.46", "O 6.21 4.63 10.31", "O 10.07 -5.00 26.36", "Si 6.18 -5.39 19.59", "O 11.77 -2.37 19.95", "Si 7.03 -1.03 10.93", "O 7.95 2.32 27.13", "Si 6.47 -0.46 18.37", "O 7.61 -3.08 22.31", "O 5.13 -6.63 19.52", "O 8.65 -1.00 23.46", "Si 8.75 -7.13 19.94", "O 14.53 -6.17 10.63", "Si 9.46 -10.84 16.10", "O 11.63 -4.41 13.45", "O 2.89 -9.08 26.43", "O 14.00 -2.89 18.54", "O 3.96 -2.02 24.39", "O 5.07 -2.18 21.99", "O 6.71 -6.33 14.93", "O 8.33 -7.33 24.93", "Si 14.18 -9.86 23.36", "O 14.23 -8.63 22.30", "O 6.59 -10.48 13.30", "O 13.82 -13.59 22.36", "O 10.69 -8.57 25.20", "O 10.21 -2.63 22.07", "Si 4.57 -3.16 14.91", "O 6.07 -1.98 18.75", "Si 11.62 -3.04 21.41", "O 1.42 7.38 11.14", "O 5.01 -6.96 13.06", "O 12.04 -7.52 23.21", "O 13.39 0.69 10.05", "Si 4.42 -7.44 11.64", "Si 8.54 -3.14 10.94", "O 10.73 -11.77 16.25", "O 7.07 -8.92 15.32", "O 10.81 1.49 10.35", "O 9.87 -9.38 16.58", "Si 14.74 -9.90 26.29", "Si 11.22 -1.46 16.10", "Si 5.14 -3.06 17.99", "O -1.87 -3.06 27.07", "O 1.25 0.93 23.81", "O 5.93 -4.47 20.88", "O 5.95 -7.47 17.19", "O 10.18 -3.39 11.29", "O 8.55 -7.08 16.46", "Si 11.55 -3.37 12.18", "O 6.07 -10.59 18.03", "Si 12.28 -6.15 17.30", "O 10.05 -6.45 20.62", "Si 13.78 -12.74 18.85", "Si 13.93 -2.06 25.93", "Si 16.21 -5.75 13.74", "O 7.51 -4.93 25.56", "Si 8.87 -4.08 25.80", "O 11.50 -1.92 12.86", "Si 11.43 -8.90 23.78", "O 4.87 -2.35 26.84", "O 7.81 -10.43 22.23", "O 9.35 -7.96 18.70", "O 5.85 -6.63 24.35", "Si 5.01 -10.15 19.19", "O 14.58 -8.88 18.63", "O 8.88 -10.72 14.60", "O 5.16 -2.87 16.38", "Si 13.31 -7.30 22.21", "O 5.80 -4.50 18.28", "Si 7.47 -9.76 20.81", "Si 6.06 -3.47 22.13", "Si 9.10 -8.63 25.48", "O 7.69 -5.96 19.55", "Si 8.93 -2.53 23.06", "Si 17.30 5.57 11.52", "O 10.23 -9.47 22.83", "Si 7.04 -6.48 25.42", "O 5.88 -9.78 20.50", "Si 1.64 -3.97 14.98", "O 15.10 -9.68 24.69", "O 5.50 -8.27 10.73", "O 12.28 -5.15 16.04", "O 15.78 -1.26 11.39", "O 9.25 -3.32 24.43", "O 13.17 -0.64 26.30", "Si 13.57 -4.93 26.62", "Si 9.02 -10.46 23.30", "Si 11.55 -5.92 20.29", "Si 9.36 -7.90 12.03", "Si 3.72 -1.77 22.81", "O 13.80 -6.70 17.44", "Si 12.16 -0.59 13.43", "O 13.67 -0.48 12.89", "O 7.30 10.59 27.36", "O 12.06 -0.57 15.04", "O 7.90 -2.02 12.01", "Si 7.05 -7.46 16.00", "Si 7.74 -9.70 14.07", "O 17.78 2.30 13.03", "O 3.89 6.29 14.38", "O 16.93 -7.04 26.86", "O 2.54 -3.32 26.31"]}, "run_times": ["relaxation with r²SCAN (210 atoms): 64 s on 16 vCPUs (AMD EPYC).", "single point with r²SCAN (210 atoms): 313 s on 32 vCPUs (AMD EPYC).", "single point with HSE06 (210 atoms): 126 s on one H200.", "single point with LAK (210 atoms): 445 s on 32 vCPUs (AMD EPYC).", "single point with PBEsol (210 atoms): 182 s on 32 vCPUs (AMD EPYC)."]}